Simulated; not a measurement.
{"formula": "Cm2Sn2O7", "space_group": "Fd-3m", "property": "electric field gradients and quadrupole couplings", "method": {"name": "r²SCAN", "program": "dft", "known_error": "In our tests on 74 crystals, none a known magnet or with a U, 83 quadrupole couplings lay typically 10% from the measured ones, but small ones can be far off, and in four salts with nearly degenerate d orbitals Fe's Mössbauer splittings were mostly 1.6 to 3 times too large."}, "notes": ["The gradients are for atoms at rest. Vzz is the tensor's principal value of largest size. A coupling is the size of eQVzz/h, for the isotope's tabulated quadrupole moment Q (Stone, IAEA, INDC(NDS)-0833, 2021). A site's number counts its element's sites in the structure's order.", "Spin–orbit coupling is left out, which can move the gradients at and beside Cm and Sn. In our tests it moved some heavy elements' by next to nothing, and Bi's in Bi₂Se₃ by over half.", "The gradients are those of the magnetic state, whose order, uneven filling of the orbitals or slight distortion can give a site a gradient or an asymmetry that the structure's symmetry forbids. Where it makes a site's atoms differ, the largest is given. An NQR line leaves out the hyperfine field of that order, which would split it.", "The remaining notes are on the crystal's structure and ground state.", "Nearly all the compounds of Cm from which the hull is built are copies of like elements' compounds, so a missing competing phase is likelier than usual.", "The gap in r²SCAN is typically 20 to 30% too narrow, by our tests.", "With spin–orbit coupling a gap in r²SCAN is usually too narrow, so it needn't be nearer the real one than the gap without.", "r²SCAN can choose the wrong magnetic order, or give one to a crystal that really has none."], "values": {"sites": {"Cm": {"Vzz_1e21_V_per_m2": null}, "Sn": {"Vzz_1e21_V_per_m2": 7.0, "asymmetry": 0.0}, "O1": {"Vzz_1e21_V_per_m2": 0.008, "asymmetry": 0.0, "Vzz_axis": "along ⟨100⟩", "isotope": "17O", "quadrupole_coupling_size_MHz": 0.0052, "highest_NQR_line_MHz": 0.0016}, "O2": {"Vzz_1e21_V_per_m2": -5.36, "asymmetry": 0.64, "Vzz_axis": "along ⟨110⟩", "isotope": "17O", "quadrupole_coupling_size_MHz": 3.32, "highest_NQR_line_MHz": 0.932}}}, "structure": {"origin_choice": 2, "cell": {"a": 10.583}, "sites": [["Cm", "16c", 0, 0, 0], ["Sn", "16d", 0.5, 0.5, 0.5], ["O", "8a", 0.125, 0.125, 0.125], ["O", "48f", 0.4169, 0.125, 0.125]], "relaxed_in": "r²SCAN", "starting_structure": "a guess, made by putting other elements into another crystal's structure, with its cell estimated from like compounds, by learned potentials and a fit to DFT's volumes"}, "ground_state": {"method": "r²SCAN", "program": "dft", "energy_above_hull_meV_per_atom": 0, "magnetic_order": "antiferromagnetic"}, "notes_on_the_results": {"notes": ["In 10²¹ V/m², Vzz comes out as −41.4 (asymmetry 0.00) at Cm. That isn't given as a value, since the f shell may be partly filled, and this calculation can't be relied on for which of its orbitals are filled.", "By Löwdin's projections, O1's p orbital along the axis of Vzz holds 1.64 electrons, and the two across it 1.64 each on average; O2's p orbital along the axis of Vzz holds 1.77 electrons, and the two across it 1.64 each on average. These counts move charge from anions to cations, so they compare only between sites with like neighbours, and to about 0.03 electron. In our tests an imbalance of under 0.2 electron followed the gradient poorly.", "The structure's symmetry would allow no gradient at O1, but the magnetic order, or a distortion too slight to be shown, breaks that symmetry."]}, "run_times": {"this_property": ["r²SCAN single point with electric field gradients (22 atoms, 5×5×5 k-mesh, spin-polarised): 16 s on 16 vCPUs (AMD EPYC).", "r²SCAN single point (22 atoms, 5×5×5 k-mesh, spin-polarised): 49 s on 16 vCPUs (Intel Xeon).", "Together these used 17 vCPU-minutes."]}}